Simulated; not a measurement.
{"step": "SiCl2I* → SiCl2* + I*", "face": "CsCl-type RuSi(110)", "about": "Part of a network of reactions for the thermal atomic layer deposition of RuSi on itself. The slab was cut from the crystal at rev-vdW-DF2's lattice (a = 2.931 Å), and is 6.3 Å thick, with its lowest 50% of atoms held and Ru and Si outermost. In rev-vdW-DF2 it had the lowest surface energy of 8 endings of 5 low-index faces that aren't polar, each in its smallest cell, at chemical potentials midway between those of the film's equilibria with its two neighbouring solids. In rev-vdW-DF2's tests of this slab with Cl, CO and an adatom, a finer k-mesh than the energies' moved an energy of adsorption by up to 0.03 eV (1.5%), a wider cell (where the site was the same) by 0.02 eV (1.1%), and more held layers by 0.04 eV (2.2%), where the percentages are of those energies' mean size. The film is taken to be this form of the crystal, though it may grow in another, or be amorphous.", "method": "Plane-wave PAW DFT in our DFT code. rev-vdW-DF2 made the structures and vibrations, from starts that learned potentials proposed, and r²SCAN+rVV10, optB88-vdW and RPBE are single points on those structures. optB88-vdW is close kin to rev-vdW-DF2, so their agreement shows little, and RPBE has no dispersion, so it binds large fragments too weakly. A star marks what is adsorbed. Each fragment is alone in its cell on a clean face, where a film that grows is crowded and rough. Energies are electronic, with no zero-point energy unless they say so. The slab is Ru32Si32, with its lowest 32 atoms held, in a cell of 0.97 nm² by 22.5 Å, with a dipole correction. Its k-mesh is 2×2 shifted for structures and 3×3 for energies, which are extrapolated from a Gaussian smearing of 0.2 eV. Each energy had a search for lower electronic states. rev-vdW-DF2's also tested for a magnet, and the other methods have spin only where it found one. Wavenumbers are with the slab held still, so by the reduced mass the stretch of a bond to one of its atoms is too low, by up to about half where that atom is much the lighter. Reactants and products are each at their lowest found, and apart, from runs that aren't among those timed here. Atoms count as bonded within 1.22 times the sum of their covalent radii plus 0.1 Å, and hollows of different stacking aren't told apart.", "search": "The learned potential PET-MAD began 18 scans and 40 guesses with the bonds half made, and refined the lowest, which it also tried at 24 other places. Another learned potential climbed from 32 copies of the lowest tops. DFT tried 2 of the lowest paths, and a lower one may exist. Moves between sites and conformers are taken to be faster than the step. One calculator jumped between all these structures, which is the likely cause of any warning on its trajectory's energy.", "known_errors": ["Against 15 barriers of small molecules on Ru, Rh, Ir and NiAl, derived from measurements (three are those of functionals that match molecular beams, one of them RPBE), the mean absolute error was 0.41 eV (46% of the mean size) in rev-vdW-DF2, 0.50 (55%) in r²SCAN+rVV10, 0.35 (39%) in optB88-vdW and 0.16 (18%) in RPBE. On average rev-vdW-DF2 put the 7 from the gas 0.56 eV (77%) too low, the 5 splittings on the surface 0.29 eV (31%) too low and the 3 recombinations 0.28 eV (22%) too high. In rev-vdW-DF2, 29 differences between them of over 0.2 eV (0.87 on average) were 58% off, and 86% had the right sign. So rev-vdW-DF2 missed our pass mark (0.2 eV and 25%, with differences under 50% off and 85% right in sign). RPBE met it. Trends between faces are barely tested. No measured case had a halogen, a precursor or a large ligand, or was on Mo or a silicide.", "A random 162 steps were searched again on PET-MAD alone, about three times as hard and from another seed. In rev-vdW-DF2 its top was over 0.1 eV lower (about 14% of a typical barrier) in 24, and that much higher in 11. Only 10 of the lower ones were converged saddles that lead to the products, and those were at most 0.5 eV lower.", "As a test of the program alone, VASP made r²SCAN+rVV10 single points on the same structures for 1099 steps of smaller fragments without spin. Its barriers differed from our DFT code's by a mean 0.004 eV (0.6% of their mean size), and by at most 0.03."], "outcome": "The top is a saddle that was converged on DFT's forces, with a negative curvature along its mode. DFT relaxations from its two sides gave the structures before and after it. Those could stop at 0.05 eV/Å, so either may be a shelf and no true minimum.", "top_above_the_reactants_eV": {"rev-vdW-DF2": 0.21, "r²SCAN+rVV10": 0.22, "optB88-vdW": 0.27, "RPBE": 0.36, "range": "0.15 eV, 57% of their mean size (0.06 eV without RPBE)"}, "reaction_energy_eV": {"rev-vdW-DF2": -0.17, "r²SCAN+rVV10": -0.15, "optB88-vdW": -0.1, "RPBE": -0.13, "range": "0.07 eV, 51% of their mean size (0.07 eV without RPBE)", "signs": "agree"}, "rates": {"about": "By transition-state theory, at kT/h over the highest in free energy of the top and the two sides, with no tunnelling, diffusion or count of equivalent paths. Where two fragments meet, a constant is per site, and is to be multiplied by both coverages. The adsorbate's atoms vibrate harmonically on a rigid slab, with imaginary modes and those under 50 cm⁻¹ raised to that, which understates the entropy of what is loosely bound.", "°C": [200, 300, 400], "forward": {"rev-vdW-DF2_zero_point_change_to_the_top_eV": -0.02, "rev-vdW-DF2_prefactor_over_the_top_at_300_°C_per_s": "5.1e+12", "log10_rate_constant_per_s": {"rev-vdW-DF2": [10.6, 11.0, 11.3], "r²SCAN+rVV10": [10.5, 10.9, 11.2], "optB88-vdW": [10.0, 10.5, 10.8], "RPBE": [9.0, 9.7, 10.2], "range": [1.6, 1.3, 1.1], "range_without_RPBE": [0.6, 0.5, 0.5]}}, "backward": {"rev-vdW-DF2_zero_point_change_to_the_top_eV": -0.01, "rev-vdW-DF2_prefactor_over_the_top_at_300_°C_per_s": "2.0e+12", "log10_rate_constant_per_s": {"rev-vdW-DF2": [8.3, 9.0, 9.5], "r²SCAN+rVV10": [8.4, 9.1, 9.6], "optB88-vdW": [8.4, 9.1, 9.6], "RPBE": [7.1, 8.0, 8.7], "range": [1.3, 1.1, 0.9], "range_without_RPBE": [0.1, 0.1, 0.1]}}}, "in_rev-vdW-DF2": {"apart": {"SiCl2I*": "Si to 1 Ru; I to 1 Ru", "SiCl2*": "Si to 2 Ru and 2 Si", "I*": "I to 2 Ru"}, "along_the_path": {"before": {"eV_against_the_top_on_the_structures_mesh": -0.14, "parting_Si2–I4_Å": 2.76, "bonded": "Si to 1 Ru; Cl to 1 Ru; I to 1 Ru"}, "top": {"eV_against_the_top_on_the_structures_mesh": 0.0, "parting_Si2–I4_Å": 3.34, "bonded": "Si to 1 Ru; Cl to 1 Ru; I to 2 Ru and 1 Si"}, "after": {"eV_against_the_top_on_the_structures_mesh": -0.05, "parting_Si2–I4_Å": 3.91, "bonded": "Si to 1 Ru; I to 2 Ru and 1 Si"}}, "at_the_top": {"bonds_to_the_slab_Å": {"Si2–Ru(s)": [2.26], "Cl3–Ru(s)": [2.8], "I4–Ru(s)": [2.81, 3.01], "I4–Si(s)": [3.04]}, "own_bonds_Å": {"Cl1–Si2": 2.06, "Si2–Cl3": 2.13}, "bader_charge_e": -0.05, "bader_charges_e": {"Cl1": -0.72, "Si2": 1.59, "Cl3": -0.69, "I4": -0.24}, "work_function_eV": {"clean": 5.14, "with_it": 4.95}, "d_band_centre_of_the_bonded_atoms_when_clean_eV": -1.33, "largest_move_of_a_slab_atom_Å": 0.18, "wavenumbers_cm-1": "12 36 43 53 84 104 118 127 144 235 444 549", "structure_Å": "Cl1 0.00 0.00 3.95; Si2 0.58 0.82 2.15; Cl3 2.04 2.28 2.69; I4 -1.71 3.24 2.39; Ru(s) 0.55 0.15 -0.01; Ru(s) 2.26 2.53 -0.09; Si(s) -0.27 2.50 -0.18; Ru(s) -2.81 2.54 -0.10; Ru(s) -1.14 4.86 -0.08"}}, "doubts": ["Some of these results are doubtful; see the notes after them."], "notes_on_the_results": {"doubts": ["On a rigid slab the saddle has no imaginary mode, so its lowest one is left out of the rates."]}, "run_times": ["a search for a fragment's poses with the learned potential PET-MAD (68 atoms): 255 s on 16 vCPUs (AMD EPYC).", "a search for a step's saddles with the learned potential PET-MAD (68 atoms): 376 s on 16 vCPUs (AMD EPYC).", "rev-vdW-DF2 search for a saddle and its ends in our DFT code, with the learned potential PET-MAD choosing the steps (68 atoms): 577 s on 16 vCPUs (Intel Xeon).", "rev-vdW-DF2 relaxation of a slab in our DFT code (64 atoms): 22 s on 16 vCPUs (AMD EPYC).", "rev-vdW-DF2 single point on a slab in our DFT code, with a search for lower electronic states, 3 runs (64 to 68 atoms): 13 to 140 s each on 16 vCPUs (AMD EPYC).", "r²SCAN+rVV10 single point on a slab in our DFT code, with a search for lower electronic states, 2 runs (64 to 68 atoms): 57 to 86 s each on 16 vCPUs (AMD EPYC).", "optB88-vdW single point on a slab in our DFT code, with a search for lower electronic states, 2 runs (64 to 68 atoms): 25 to 37 s each on 16 vCPUs (AMD EPYC, Intel Xeon).", "RPBE single point on a slab in our DFT code, with a search for lower electronic states, 2 runs (64 to 68 atoms): 15 to 94 s each on 16 vCPUs (AMD EPYC, Intel Xeon).", "searches for saddles and their ends with a learned potential, and not DFT (68 atoms): 19 s on one shared H100.", "rev-vdW-DF2 force constants of an adsorbate by finite differences in our DFT code (68 atoms): 317 s on 16 vCPUs (Intel Xeon)."]}